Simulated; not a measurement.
{"formula": "Ba4CuRe2O12", "space_group": "C2/m", "property": "band gap", "method": {"name": "HSE06, without phonons or spin–orbit coupling, but for the values that name the coupling", "program": "dft", "known_error": "In our tests on nine magnetic oxides of copper, HSE06's gap was always wider than the measured one, by 1.4 eV on average."}, "notes": ["Excitations within a partly filled d shell can absorb light far below this gap.", "That is with the moments along c, and is only an estimate, since a magnet's band edges may be other states in the two methods.", "Coordinates of k are in the reciprocal axes of the conventional cell.", "The remaining notes are on the crystal's structure and ground state.", "r²SCAN can choose the wrong magnetic order, or give one to a crystal that really has none."], "caution": "The crystal's structure or ground state is in some doubt; see the notes after the results.", "structure": {"cell": {"a": 10.148, "b": 5.594, "c": 9.726, "beta": 107.67}, "sites": [["Ba", "4i", 0.1323, 0, 0.3901], ["Ba", "4i", 0.2902, 0, 0.8762], ["Cu", "2a", 0, 0, 0], ["Re", "4i", 0.4258, 0, 0.2588], ["O", "4i", 0.2422, 0, 0.1347], ["O", "4i", 0.3875, 0, 0.642], ["O", "8j", 0.034, 0.255, 0.8695], ["O", "8j", 0.116, 0.2625, 0.6347]], "relaxed_in": "r²SCAN", "starting_structure": "a calculated one from the Open Quantum Materials Database"}, "values": {"band_gap_eV": 3.2, "gap_type": "direct", "valence_top_at": "zone-boundary point k = (1, 0, −0.5)", "conduction_bottom_at": "zone-boundary point k = (1, 0, −0.5)", "least_direct_gap_eV": 3.2, "band_gap_with_spin_orbit_eV": 3.18, "sizes_of_the_largest_moments_within_atomic_spheres_μB": {"Cu": 0.78}}, "ground_state": {"method": "r²SCAN", "program": "dft", "energy_above_hull_meV_per_atom": 0, "band_gap_eV": 1.45, "band_gap_with_spin_orbit_eV": 1.43, "magnetic_order": "ferromagnetic", "kind_of_order_is_decided_in_this_method": false}, "notes_on_the_results": {"notes": ["Both edges belong to the majority spin.", "The gap with spin–orbit coupling is HSE06's, less the 0.02 eV that the coupling takes from the gap in r²SCAN on this structure.", "The remaining notes are on the crystal's structure and ground state.", "The crystal's relaxation began in space group R-3m with 19 atoms in the primitive cell, and didn't keep that symmetry.", "The magnetic order is undecided, since the lowest states are too close to rank with confidence."]}, "run_times": {"this_property": ["HSE06 single point with band energies (19 atoms, 30 k-points, bands at 9 k-points, spin-polarised): 70 s on 16 vCPUs (Intel Xeon)."]}}